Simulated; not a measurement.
{"formula": "CsRb3Ag2Sb2", "space_group": "Pm", "property": "electric field gradients and quadrupole couplings", "method": {"name": "r²SCAN+rVV10", "program": "dft", "known_error": "In our tests on 74 crystals, 83 quadrupole couplings of various elements lay typically 10% from the measured ones, and within 25% four times in five, though small ones can be far off."}, "notes": ["The gradients are for atoms at rest. Vzz is the tensor's principal value of largest size. A coupling is the size of eQVzz/h, for the isotope's tabulated quadrupole moment Q (Stone, IAEA, INDC(NDS)-0833, 2021). A site's number counts its element's sites in the structure's order.", "Spin–orbit coupling is left out, which can move the gradients at and beside Sb. In our tests it moved some heavy elements' by next to nothing, and Bi's in Bi₂Se₃ by over half.", "The remaining notes are on the crystal's structure and ground state.", "The gap in r²SCAN+rVV10 is typically 20 to 30% too narrow, by our tests."], "caution": "Some of these results are doubtful; see the notes after them.", "structure": {"cell": {"a": 6.72, "b": 6.499, "c": 7.206, "beta": 105.5}, "sites": [["Cs", "1a", 0, 0, 0], ["Rb", "1a", 0.3521, 0, 0.6722], ["Rb", "1b", 0.0716, 0.5, 0.3492], ["Rb", "1b", 0.7258, 0.5, 0.6805], ["Ag", "2c", 0.5415, 0.2506, 0.1774], ["Sb", "1a", 0.7826, 0, 0.441], ["Sb", "1b", 0.296, 0.5, 0.9161]], "relaxed_in": "r²SCAN+rVV10", "starting_structure": "a calculated one from the Open Quantum Materials Database"}, "values": {"sites": {"Cs": {"Vzz_1e21_V_per_m2": -6.0, "asymmetry": 0.05, "isotope": "133Cs", "quadrupole_coupling_size_MHz": 0.497, "highest_NQR_line_MHz": 0.107}, "Rb1": {"Vzz_1e21_V_per_m2": -1.72, "asymmetry": 0.8, "isotope": "87Rb", "quadrupole_coupling_size_MHz": 5.57, "highest_NQR_line_MHz": 3.06}, "Rb2": {"Vzz_1e21_V_per_m2": -2.73, "asymmetry": 0.11, "isotope": "87Rb", "quadrupole_coupling_size_MHz": 8.82, "highest_NQR_line_MHz": 4.42}, "Rb3": {"Vzz_1e21_V_per_m2": -1.68, "asymmetry": 0.69, "isotope": "87Rb", "quadrupole_coupling_size_MHz": 5.41, "highest_NQR_line_MHz": 2.91}, "Ag": {"Vzz_1e21_V_per_m2": -19.2, "asymmetry": 0.06}, "Sb1": {"Vzz_1e21_V_per_m2": -11.3, "asymmetry": 0.35, "Vzz_axis": "at 82° to its shortest bond (to Ag)", "isotope": "121Sb", "quadrupole_coupling_size_MHz": 148, "highest_NQR_line_MHz": 43.5}, "Sb2": {"Vzz_1e21_V_per_m2": 8.21, "asymmetry": 0.87, "Vzz_axis": "at 37° to its shortest bond (to Ag)", "isotope": "121Sb", "quadrupole_coupling_size_MHz": 108, "highest_NQR_line_MHz": 29.1}}}, "ground_state": {"method": "r²SCAN+rVV10", "program": "dft", "energy_above_hull_meV_per_atom": 5, "magnetic_order": "none"}, "notes_on_the_results": {"notes": ["By Löwdin's projections, Sb1's p orbital along the axis of Vzz holds 1.55 electrons, and the two across it 1.42 each on average; Sb2's p orbital along the axis of Vzz holds 1.41 electrons, and the two across it 1.49 each on average. These counts move charge from anions to cations, so they compare only between sites with like neighbours, and to about 0.03 electron. In our tests an imbalance of under 0.2 electron followed the gradient poorly.", "Where the asymmetry is near 1, Vzz's sign and axis say little."]}, "run_times": {"this_property": ["r²SCAN+rVV10 single point with electric field gradients (8 atoms, 120 k-points): 23 s on 4 vCPUs (AMD EPYC).", "r²SCAN+rVV10 single point (8 atoms, 120 k-points): 52 s on 4 vCPUs (Intel Xeon).", "Together these used 5.0 vCPU-minutes."]}}